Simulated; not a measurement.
{"formula": "CrPt3", "space_group": "Pm-3m", "property": "shifts of the vibrations at Γ with pressure", "method": {"name": "harmonic modes at Γ, from force constants by displacements in r²SCAN, in cells with 2% less and more volume, with the shape and atoms relaxed, in the same magnetic order", "program": "The DFT code, with our own scripts for the modes and their slopes", "known_error": "In our only test on a metal, Sb, the slope was nearly twice the measured one, while in 14 insulators without moments, half of 62 measured slopes, all under 10 cm⁻¹ per GPa, were met within 0.4."}, "notes": ["A Grüneisen parameter is −d ln ν/d ln V, and a slope is that times the frequency over the bulk modulus, both at zero pressure and 0 K.", "In our tests, two codes' Grüneisen parameters differed by up to 0.15 for lines above 170 cm⁻¹, and mostly by up to 0.4 for those from 90 to 150, and none under 90 was compared. For a line near 90 cm⁻¹ that pressure softens fast, they were −5.9 and −4.4.", "The magnetic order lowers the symmetry, and so splits some lines. Their means are given.", "The k-points can move a metal's low modes far: in our tests a denser mesh raised one by half in one metal, and made a large imaginary one real in another.", "The values leave out spin–orbit coupling.", "The remaining notes are on the crystal's structure and ground state.", "A non-collinear magnetic order, of which none was calculated, may be lower.", "r²SCAN can give a metal moments that are too large, or that the real one lacks, and can choose the wrong order."], "caution": "Some of these results are doubtful; see the notes after them.", "structure": {"cell": {"a": 3.9}, "sites": [["Cr", "1a", 0, 0, 0], ["Pt", "3c", 0, 0.5, 0.5]], "relaxed_in": "r²SCAN", "starting_structure": "a measured one from the Crystallography Open Database"}, "values": {"highest_mode_slope_cm-1_per_GPa": 2.2, "highest_mode_gruneisen_parameter": 2.53, "least_gruneisen_parameter_of_modes_from_50_cm-1": 2.46, "modes": [{"frequency_cm-1": 120, "symmetry": "T2u", "allowed_in": "neither Raman nor infrared", "gruneisen_parameter": 2.5, "slope_cm-1_per_GPa": 1.2, "kinetic_energy_and_motion": "Pt 100%"}, {"frequency_cm-1": 170, "symmetry": "T1u", "allowed_in": "infrared", "gruneisen_parameter": 2.46, "slope_cm-1_per_GPa": 1.8, "kinetic_energy_and_motion": "Pt 72%, Cr 28%"}, {"frequency_cm-1": 210, "symmetry": "T1u", "allowed_in": "infrared", "gruneisen_parameter": 2.53, "slope_cm-1_per_GPa": 2.2, "kinetic_energy_and_motion": "Cr 64%, Pt 36%"}], "bulk_modulus_GPa": 236}, "ground_state": {"method": "r²SCAN", "program": "dft", "energy_above_hull_meV_per_atom": 0, "magnetic_order": "antiferromagnetic", "kind_of_order_is_decided_in_this_method": false}, "notes_on_the_results": {"notes": ["If it's really a metal, free electrons largely hide the infrared lines.", "A separate calculation of its harmonic spectrum, by frozen waves, found no imaginary mode at its own wavevectors.", "The remaining notes are on the crystal's structure and ground state.", "Learned potentials relaxed some other structures of this formula and put them higher, and DFT didn't calculate them, so one may still be lower.", "The magnetic order is undecided, since the lowest states are too close to rank with confidence.", "In its magnetic order, a distortion strains the crystal by up to 0.5% and shifts atoms by up to 0.04 Å, which is averaged out in the structure that is given."]}, "run_times": {"this_property": ["r²SCAN relaxation in a fixed cell, 7 runs (16 atoms, 392 k-points, spin-polarised): from 26 s (1 step) to 98 s (5 steps) on 16 vCPUs (AMD EPYC), summing to 5.8 min.", "r²SCAN finite-difference Γ-point phonons with their ground state, 3 runs (16 atoms, 392 k-points, spin-polarised): 19 to 23 min each on 16 vCPUs (AMD EPYC), summing to 63 min.", "Together these used 18 vCPU-hours."]}}